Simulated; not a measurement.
{"formula": "Mn3O4F2", "space_group": "P1", "property": "band gap", "method": {"name": "HSE06, without phonons or spin–orbit coupling", "program": "dft", "known_error": "In our tests on 44 magnetic insulators of 3d metals, HSE06 missed the measured gap, mostly an edge of absorption, by 0.7 eV on average, and was usually too wide."}, "notes": ["The least direct gap is taken within one spin.", "HSE06's band edges were sought on its k-mesh, at points where the ground state's bands lie at or near their edges, and where its own levels pointed to a narrower gap. So a place that symmetry doesn't fix is usually taken from those bands, and is only rough.", "HSE06 can hold up moments and open a false gap in a compound that is really a metal, as many with one d electron or a mixed valence are.", "Coordinates of k are in the reciprocal axes of the conventional cell.", "The remaining notes are on the crystal's structure and ground state.", "r²SCAN+U can choose the wrong magnetic order, or give one to a crystal that really has none."], "caution": "The crystal's structure or ground state is in some doubt; see the notes after the results.", "structure": {"cell": {"a": 4.628, "b": 5.406, "c": 7.619, "alpha": 84.32, "beta": 85.11, "gamma": 85.68}, "sites": [["Mn", "1a", 0, 0, 0], ["Mn", "1a", -0.0014, 0.3247, 0.6641], ["Mn", "1a", 0.4625, 0.4749, 0.9859], ["Mn", "1a", 0.4697, 0.1471, 0.3174], ["Mn", "1a", 0.486, 0.8085, 0.669], ["Mn", "1a", 0.9797, 0.6483, 0.3262], ["O", "1a", 0.1756, 0.0162, 0.7672], ["O", "1a", 0.1749, 0.3467, 0.4236], ["O", "1a", 0.1823, 0.6936, 0.0945], ["O", "1a", 0.2768, 0.195, 0.0843], ["O", "1a", 0.3126, 0.5234, 0.7751], ["O", "1a", 0.7862, 0.2805, 0.8958], ["O", "1a", 0.7901, 0.9552, 0.2262], ["O", "1a", 0.7947, 0.6146, 0.5602], ["F", "1a", 0.2961, 0.8528, 0.4244], ["F", "1a", 0.6624, 0.1051, 0.5593], ["F", "1a", 0.6523, 0.4453, 0.2127], ["F", "1a", 0.6932, 0.772, 0.9167]], "relaxed_in": "r²SCAN+U (U = 1.7 eV on Mn)", "starting_structure": "a calculated one from the Materials Project"}, "values": {"band_gap_eV": 1.42, "gap_type": "indirect", "valence_top_at": "zone-boundary point k = (0.5, 0, 0)", "conduction_bottom_at": "zone-boundary point k = (0, 0, 0.5)", "least_direct_gap_eV": 1.71, "least_direct_gap_at": "near k = (0.01, 0.18, −0.44)", "sizes_of_the_largest_moments_within_atomic_spheres_μB": {"Mn": 3.33, "O": 0.12}}, "ground_state": {"method": "r²SCAN+U", "program": "dft", "energy_above_hull_meV_per_atom": 42, "band_gap_eV": 0.44, "magnetic_order": "ferrimagnetic", "kind_of_order_is_decided_in_this_method": false}, "notes_on_the_results": {"notes": ["Both edges belong to the majority spin.", "The remaining notes are on the crystal's structure and ground state.", "Another structure of this formula, one from the Materials Project in space group P-1, lies 6 meV per atom below the crystal.", "The magnetic order is undecided, since the lowest states are too close to rank with confidence."]}, "run_times": {"this_property": ["HSE06 single point with band energies (18 atoms, 40 k-points, bands at 6 k-points, spin-polarised): 86 s on 16 vCPUs (Intel Xeon)."]}}